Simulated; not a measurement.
{"formula": "MnNb3Se6", "space_group": "P6_322", "property": "vacancy", "of": {"defect": "Se vacancy", "charge": 0}, "method": {"name": "r²SCAN supercell, relaxed in a fixed cell", "program": "dft", "known_error": "In 25 pure metals the vacancy's energy was 0.3 eV from the measured one on average and up to 1.1 eV off; no alloy or metallic compound was checked, and of magnetic compounds only two oxides, whose O vacancies were 0.3 and 0.9 eV too high."}, "notes": ["It is in a ferromagnetic supercell of 60 atoms that repeats every 10.5 Å.", "In the compound the chemical potential of Se is at most its element's, and wherever it is lower, the vacancy costs less by as much.", "The remaining notes are on the crystal's structure and ground state.", "Without a U, r²SCAN can turn an insulating sulfide or selenide with moments into a metal, as r²SCAN did GaV₄S₈ in our tests, though most such metals had no gap in HSE06 either.", "r²SCAN can give a metal moments that are too large, or that the real one lacks, and can choose the wrong order."], "structure": {"cell": {"a": 6.076, "c": 13.158}, "sites": [["Mn", "2c", "1/3", "2/3", 0.25], ["Nb", "2a", 0, 0, 0], ["Nb", "4f", "1/3", "2/3", 0.0008], ["Se", "12i", 0.006, 0.3337, 0.8744]], "relaxed_in": "r²SCAN", "starting_structure": "a calculated one from the Materials Cloud three-dimensional crystals database, as copied in the data set Massive Atomic Diversity"}, "values": {"formation_energy_with_its_atom_put_in_its_element_eV": 3.43, "the_same_with_no_atom_moved_eV": 3.57, "element_as": "trigonal Se (space group P3_121)", "change_of_net_moment_muB": -0.5}, "ground_state": {"method": "r²SCAN", "program": "dft", "energy_above_hull_meV_per_atom": 0, "magnetic_order": "ferromagnetic"}, "notes_on_the_results": {"notes": ["A magnetic order or a slight distortion makes its Se atoms unlike, and this is the cheapest that was calculated.", "Relaxing moves the nearest atoms: 3 Nb by 0.04 Å outwards on average; 1 Mn by 0.09 Å outwards.", "A learned potential (PET-OMat) gave DFT its first guesses, and found no other low minimum by pushing the atoms around this vacancy. Also relaxed: another Se, at the same energy (its largest move is Mn's 0.09 Å); a third Se, at the same energy (its largest move is Mn's 0.09 Å)."]}, "run_times": {"this_property": ["The learned potential PET-OMat, relaxations of a supercell with a vacancy (59 atoms, 3 defect positions): 44 s on 16 vCPUs (AMD EPYC).", "r²SCAN relaxation in a fixed cell, 4 runs (16 k-points, spin-polarised): from 2.2 min (60 atoms, 4 steps) to 3.5 min (59 atoms, 5 steps) on 16 vCPUs (AMD EPYC), summing to 11 min.", "r²SCAN single point, 7 runs (spin-polarised): from 93 s (59 atoms, 16 k-points) to 12 min (59 atoms, 144 k-points) on 16 vCPUs (AMD EPYC), summing to 43 min.", "r²SCAN single point (20 atoms, 48 k-points, spin-polarised): 58 s on 4 vCPUs (AMD EPYC).", "Together these used 15 vCPU-hours.", "Its runs, timed or not, include those on the perfect crystal, but not any shared ones behind its element's energy."]}}